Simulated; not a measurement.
{"property": "XPS core-level shifts at a defect", "host": "cuprite Cu₂O", "formula": "Cu2O", "space_group": "Pn-3m", "defect": "Zn on a site of Cu next to an interstitial H", "symbol": "Zn_Cu–H_i(0)", "charge": 0, "series": ["Core-level shifts of Zn in cuprite Cu₂O", "Core-level shifts of the host's atoms around a guest on a site of Cu next to an interstitial H in cuprite Cu₂O"], "method": "Every value is calculated by DFT, and not measured, in the plane-wave PAW program VASP 6.6.1. The cell has 120 sites, on a lattice from r²SCAN in our DFT code, with one mean-value k-point, a cutoff of 410 eV, a finer grid for the density than usual and the PAW files Cu, H, O and Zn. The start is the lowest state of this charge in an earlier search of many sites, shapes and spins, in r²SCAN and HSE06. Its relaxation is in the meta-GGA r²SCAN, as a closed shell. That state's bonds, charges and core levels are used to choose at most three atoms, within 5.5 Å of the defect. On that structure, r²SCAN, the screened hybrid HSE06 and the GGA PBEsol give each one's binding energy as the difference of two total energies (ΔSCF), without and with a whole core hole. Its electron leaves the cell, the valence electrons relax, and the atoms and the other core electrons are held. The hole has no spin, and there is no spin–orbit coupling. Such an energy holds a constant of the PAW file, so only its shift is given, from a reference in the same supercell. Our own code aligns each cell with the perfect one by its far atoms' core levels, and takes out the potential of a charged defect's images, as Kumagai and Oba's point charges (Phys. Rev. B 89, 195205) in the crystal's calculated static permittivity. Bader charges are from critic2, with the smooth valence density summed in the whole density's basins, so they can differ from all-electron ones. The warm-ups start from neutral atoms' density, which in a charged cell draws a harmless warning from VASP's mixer (BRMIX).", "definitions": "A positive shift is to a higher binding energy. It's that between two peaks of one sample, with one Fermi level, in the limit of few defects. A defect that moves the Fermi level also moves all the peaks together, which isn't counted. A charged defect's own potential is counted, with no screening by free carriers or by a nearby defect of the other sign. The initial-state part is from the Kohn–Sham core level in the ground state, and the screening part is the rest, which is negative where the electrons screen the hole better than at the reference. The final state is the one that an SCF with a closed shell reached, and there are no satellites, widths or intensities. Few atoms lie beside a dilute defect, so a shift doesn't show that its peak could be seen. A small v is a vacancy.", "lab_check": "This method missed its lab check, whose mark was a mean miss of 25%. On 36 shifts of a host's atom with one or two known bonds changed, r²SCAN's mean miss was 0.63 eV, or 56% of the measured shifts' mean size (59% in HSE06 and 52% in PBEsol). Of the 34 that were measured at 0.3 eV or more, it gave 33 the right sign and 1 almost no shift, but it gave the smaller shift of Si–H in silicon the wrong sign. All are lines of O, C, Si, Ge or As, so no metal's line was checked, and none was measured at a lone defect in a bulk crystal. They are of the same bond at a surface, at an interface or in a film, where its strain, screening and charge differ. Our shift was too large in 13 of the 14 where our defect was charged (mostly O–H), and too small in 15 of the 22 where it was neutral. On 6 shifts between two forms of a guest, mostly in heavily doped or implanted samples, r²SCAN's mean miss was 2.55 eV (89%), with every sign right. Most of that miss is from two shifts in SiO₂ between forms of opposite charge, which it made about 2.5 times too large.", "known_error": "In our tests in r²SCAN, a cell about twice as large moved 35 shifts at 16 charged defects by a mean 0.02 eV (1.5% of their mean size) and at most 0.08, and 12 shifts at 6 neutral ones by a mean 0.04 eV (6%) and at most 0.15, at a deep defect in silicon. A cutoff of 600 eV with harder PAW files for the light elements moved 20 shifts by a mean 0.01 eV (0.7%). Like atoms' core levels in the perfect cells differ by up to 0.04 eV, and mostly by under 0.01, so a shift of under 0.1 eV means little. Searching 61 defects again, with three times the random moves, found a lower state at 7 of their 183 stable charges (4%).", "notes": ["H has no core level."], "lines": [{"line": "Zn 2p", "atom": "Zn1", "which": "the defect's own Zn", "neighbours_in_r²SCAN": "1 H at 1.62 Å and 2 O at 1.91 to 1.95 Å", "Bader_charge_in_r²SCAN_e": 0.99, "against": "the line of Zn_Cu(+1) in the same crystal", "note": "With the hole in the reference the lowest empty level lies only 0.05 eV in r²SCAN above the highest filled one, at this k-point, and the far atoms feel only part of the charge that they do of a hole in the perfect crystal (66% in r²SCAN). So some charge may have fallen towards that hole, or another final state may lie close by, and this shift is less sure.", "shift_eV": {"r²SCAN": -1.08, "HSE06": -1.37}, "no_value": {"PBEsol": "Its reference gave no value. With the core hole, the far atoms feel about half of the usual charge or less, by a rough test of ours. So unless a filled defect level is only polarised, the valence band may have given the defect much of an electron, leaving a hole spread over the cell, whose energy this cell can't give."}, "agreement_between_methods": "The two methods agree on the sign. They span 0.29 eV, or 24% of their mean size.", "parts_in_r²SCAN_eV": {"initial_state": -1.31, "screening": 0.23}, "alignment_and_images_included_in_r²SCAN_eV": -0.45, "reference_sites_in_r²SCAN": [{"neighbours": "2 O at 1.85 Å", "Bader_charge_e": 1.02}]}, {"line": "O 1s", "atom": "O5", "which": "the O whose bonds the defect changes most, or one of several such, which is on or near a site of its own, 1.9 Å from the nearest part of the defect", "neighbours_in_r²SCAN": "3 Cu at 1.82 to 1.92 Å and 1 Zn at 1.95 Å", "Bader_charge_in_r²SCAN_e": -1.14, "against": "the line of O in the perfect crystal", "shift_eV": {"r²SCAN": -0.45, "HSE06": -0.43, "PBEsol": -0.47}, "agreement_between_methods": "The three methods agree on the sign. They span 0.04 eV, or 9% of their mean size.", "parts_in_r²SCAN_eV": {"initial_state": -0.34, "screening": -0.11}, "alignment_and_images_included_in_r²SCAN_eV": -0.02, "reference_sites_in_r²SCAN": [{"neighbours": "4 Cu at 1.84 Å", "Bader_charge_e": -1.1}]}, {"line": "Cu 2p", "atom": "Cu4", "which": "the Cu whose bonds the defect changes most, or one of several such, which is on or near a site of its own, 1.9 Å from the nearest part of the defect", "neighbours_in_r²SCAN": "2 O at 1.88 to 1.90 Å and 1 H at 1.94 Å", "Bader_charge_in_r²SCAN_e": 0.57, "against": "the line of Cu in the perfect crystal", "shift_eV": {"r²SCAN": -0.38, "HSE06": -0.46, "PBEsol": -0.33}, "agreement_between_methods": "The three methods agree on the sign. They span 0.13 eV, or 33% of their mean size.", "parts_in_r²SCAN_eV": {"initial_state": -0.36, "screening": -0.02}, "alignment_and_images_included_in_r²SCAN_eV": -0.02, "reference_sites_in_r²SCAN": [{"neighbours": "2 O at 1.84 Å", "Bader_charge_e": 0.55}]}], "structure_in_r²SCAN": {"shape": "One Zn lies 0.40 Å from a 2-fold site of Cu, with 1 H at 1.62 Å and 2 O at 1.91 to 1.95 Å. One H lies between the sites, with 1 Zn at 1.62 Å and 3 Cu at 1.94 to 2.02 Å. Those two atoms are 1.62 Å apart.", "largest_force_eV_per_Å": 0.04, "triplet_above_the_closed_shell_at_this_structure_and_k_point_eV": 0.88, "nearest_and_most_shifted_atoms": {"columns": "atom, x, y and z (Å from the defect's middle), Bader charge (e), and initial-state shift (eV; Cu 2p, O 1s and Zn 2p) from its own site in the perfect crystal, or for one of the defect's own atoms from its reference", "rows": ["Zn1 -0.465 -0.463 -0.470 +0.99 -1.31", "H2 0.465 0.464 0.470 -0.38 –", "O3 -1.721 0.214 -1.733 -1.14 +0.08", "Cu4 -0.685 1.684 1.453 +0.57 -0.36", "O5 0.312 -2.066 0.317 -1.14 -0.34", "Cu6 1.449 1.693 -0.691 +0.57 -0.35", "Cu7 1.448 -1.010 1.451 +0.57 -0.38", "O8 0.371 2.832 0.374 -1.10 -0.41", "O9 2.429 0.255 2.429 -1.10 -0.12", "O10 2.434 0.439 -1.691 -1.10 -0.06", "O11 -1.692 0.442 2.448 -1.10 -0.08", "Cu12 -2.788 1.366 -0.740 +0.55 +0.04", "Cu13 -0.736 1.374 -2.800 +0.55 +0.05", "Cu14 -2.780 -0.659 1.459 +0.54 +0.16", "Cu15 1.460 -0.664 -2.791 +0.54 +0.16", "Cu16 1.448 -3.022 -0.742 +0.55 +0.03"]}, "references": {"Zn_Cu(+1)": "One Zn lies on a 2-fold site of Cu, with 2 O at 1.85 Å."}, "primitive_cell_Å": ["4.2470 0.0000 0.0000", "0.0000 4.2470 0.0000", "0.0000 0.0000 4.2470"], "supercell_matrix": [[-2, 1, 2], [2, -2, 1], [2, 1, 2]], "nearest_image_Å": 12.7}, "run_times": ["r²SCAN relaxation in VASP, with core levels and a triplet's single point, 2 runs (120 to 121 atoms): 1,262 to 2,470 s each on 16 vCPUs (AMD EPYC).", "r²SCAN relaxation of the perfect cell in VASP, with core levels (120 atoms): 454 s on 16 vCPUs (AMD EPYC).", "r²SCAN single point in VASP, and its Bader charges in critic2, 3 runs (120 to 121 atoms): 435 to 458 s each on 16 vCPUs (AMD EPYC, Intel Xeon).", "r²SCAN single points without a core hole and with each, in VASP, from a semilocal warm-up, 4 runs (120 to 121 atoms): 516 to 1,288 s each on 16 vCPUs (AMD EPYC).", "HSE06 single point without a core hole, in VASP, from a semilocal warm-up, 3 runs (120 to 121 atoms): 1,353 to 2,066 s each on 16 vCPUs (AMD EPYC, Intel Xeon).", "HSE06 single point with a core hole, in VASP, from a semilocal warm-up, 6 runs (120 to 121 atoms): 1,105 to 2,310 s each on 16 vCPUs (AMD EPYC, Intel Xeon).", "PBEsol single points without a core hole and with each, in VASP, from a semilocal warm-up, 4 runs (120 to 121 atoms): 308 to 806 s each on 16 vCPUs (AMD EPYC, Intel Xeon).", "PBEsol single point without a core hole, in VASP, from a semilocal warm-up (120 atoms): 175 s on 16 vCPUs (AMD EPYC)."]}